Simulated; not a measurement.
{"formula": "Ba2YCu3O7", "space_group": "Pmmm", "property": "the optical frequencies, with the atoms that move in each", "method": {"name": "lattice dynamics at Γ, starting from the crystal as relaxed in BLYP", "program": "our DFT code", "run_in": "BLYP", "as_run": ["Our DFT code calculated the vibrations at Γ by perturbation theory in BLYP, for the relaxed crystal."], "in_general": "The harmonic frequencies at the zone centre of the primitive cell are calculated in the ground state's own method and magnetic order, for a metal or an insulator. They leave out the longitudinal shift, anharmonicity and the rest of the zone, so they can't show that a crystal is stable. Against 15 or more crystals' measurements, r²SCAN's and HSE06's highest frequency was typically 2 or 3% off, more if soft. Our DFT code gives the force constants, or VASP the forces on displaced atoms, from which our own scripts take them. The scripts impose the crystal's symmetry and the acoustic sum rule, and find the modes.", "caveats": ["An imaginary frequency means that in BLYP the crystal would distort along that vibration."]}, "notes": ["Our DFT code calculated the vibrations at Γ by perturbation theory in BLYP, for the relaxed crystal."], "caution": "Some of these results are doubtful; see the notes after them.", "structure": {"cell": {"a": 3.862, "b": 3.963, "c": 12.132}, "sites": [["Ba", "2q", 0, 0, 0.3209], ["Y", "1a", 0, 0, 0], ["Cu", "1h", 0.5, 0.5, 0.5], ["Cu", "2t", 0.5, 0.5, 0.1443], ["O", "1d", 0.5, 0, 0.5], ["O", "2r", 0, 0.5, 0.1174], ["O", "2s", 0.5, 0, 0.1197], ["O", "2t", 0.5, 0.5, 0.3439]], "relaxed_in": "BLYP", "starting_structure": "a measured one from the Crystallography Open Database"}, "values": {"lowest_optical_vibration_at_Γ_in_cm⁻¹": -46, "highest_vibration_at_Γ_without_the_longitudinal_shift_in_cm⁻¹": 528}, "notes_on_the_results": {"notes": ["Optical vibrations at Γ in cm⁻¹, each with the element that has the largest share of its kinetic energy: 46i (99% O), 53 (86% Ba), 63 (30% Ba), 64 (33% Ba), 70 (88% Ba), 77 (52% Cu), 99 (80% Ba), 119 (66% Cu), 120 (68% Cu), 121 (36% O), 123 (60% Cu), 130 (79% Cu), 137 (52% Cu), 157 (57% Y), 163 (57% Y), 172 (43% Y), 176 (93% O), 181 (67% O), 191 (82% O), 246 (75% O), 266 (98% O), 297 (74% O), 303 (77% O), 313 (100% O), 318 (73% O), 320 (82% O), 321 (80% O), 343 (86% O), 370 (100% O), 425 (94% O), 432 (98% O), 467 (93% O), 472 (92% O), 497 (72% O), 521 (88% O), 528 (88% O).", "An imaginary frequency means that in BLYP the crystal would distort along that vibration. Moving the atoms along the vibration at 46i cm⁻¹ would lower the space group to Pmm2.", "By site, the lowest vibration's kinetic energy is 91% O1.", "With an imaginary vibration, no element's frequency in step with its copies is given, nor the root mean square of all."]}, "run_times": {"this_calculation": ["Our DFT code, BLYP DFPT Γ-point phonons with their ground state (13 atoms, 480 k-points): 8.8 min on 16 vCPUs (Intel Xeon)."]}}